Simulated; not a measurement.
{"formula": "Sn3AsSe2", "space_group": "I4/mmm", "property": "orbital make-up of the electronic states", "method": {"name": "r²SCAN+rVV10, with Löwdin's projections of the states", "program": "our DFT code", "known_error": "In our tests on 61 crystals, our DFT code and VASP agreed within 0.05 eV on a centre and 1 point on a share nine times in ten, but another choice of orbitals often changes a share by 10 to 60% of itself, and typically moves a centre by 0.1 eV, or by 0.3 for an early metal's d and 0.7 for a metal's p."}, "notes": ["Our DFT code projects the states on free atoms' orbitals, made orthogonal by Löwdin's method, and our own script averages over energy, so counts and shares are approximate.", "A shell's centre is the mean energy of the middle 80% of its filled states, over all its element's atoms, and its marks are the means around their 10% and 90% points. Its count includes its share of the bonds, so a formally empty shell has one too.", "Energies are from the Fermi level, and states are counted down to −17 eV. A shell may have gaps between its marks, so its centre is a mean and needn't be a level. Weight in a distant band can pull a mark far out, and the centre too.", "Densities of states are of both spins, and are converged to about 5%, except beside narrow peaks and in dips. Those at the Fermi level are averaged over about 0.1 eV, so beside a steep edge they take in its tail.", "The rest of the states lies in shells that aren't named, such as most elements' outer s, or in no orbital, as between the atoms.", "These states are calculated without spin–orbit coupling, which would split Se 4p and Sn 5p."], "values": {"filled_shells": {"Sn 5s": {"electrons_per_atom": 1.8, "centre_eV": -6.23, "lower_mark_eV": -9.7, "upper_mark_eV": -1.0}, "Sn 5p": {"electrons_per_atom": 1.9, "centre_eV": null, "lower_mark_eV": null, "upper_mark_eV": -1.0}, "As 4s": {"electrons_per_atom": 1.7, "centre_eV": -10.78, "lower_mark_eV": -11.9, "upper_mark_eV": -5.5}, "As 4p": {"electrons_per_atom": 3.6, "centre_eV": -3.07, "lower_mark_eV": -7.3, "upper_mark_eV": -0.8}, "Se 4p": {"electrons_per_atom": 4.5, "centre_eV": -3.48, "lower_mark_eV": -6.9, "upper_mark_eV": -1.2}}, "states_at_the_fermi_level_per_eV_per_atom": 0.3, "mean_states_per_eV_per_atom_in_ranges_from_the_fermi_level": {"−1.5 to 0 eV": 0.41, "−0.3 to 0 eV": 0.39, "0 to 0.3 eV": 0.28, "0 to 1.5 eV": 0.22}, "shares_at_the_fermi_level_percent": {"Sn 5p": 26, "Se 4p": 23, "As 4p": 23, "Sn 5s": 22, "As 4s": 1, "the rest": 5}, "states_at_the_fermi_level_per_eV_per_atom_of_its_element": {"Sn 5s": 0.13, "Sn 5p": 0.15, "As 4s": 0.024, "As 4p": 0.41, "Se 4p": 0.21}}, "structure": {"cell": {"a": 4.14, "c": 17.946}, "sites": [["Sn", "2a", 0, 0, 0], ["Sn", "4e", 0, 0, 0.3392], ["As", "2b", 0, 0, 0.5], ["Se", "4e", 0, 0, 0.1646]], "relaxed_in": "r²SCAN+rVV10", "starting_structure": "a calculated one from the Alexandria database"}, "ground_state": {"method": "r²SCAN+rVV10", "program": "our DFT code", "energy_above_hull_meV_per_atom": 52, "magnetic_order": "none"}, "notes_on_the_results": {"notes": ["Part of Sn 5p lies far down, among the s bands, which pull its lower mark down to −12.5 eV, and can pull its centre too, which comes out at −4.28 eV, so neither is given as a value.", "Within 1.5 eV of the Fermi level the density of states, per eV and atom and averaged over about 0.1 eV, is highest (0.50) at the upper end of that range. Within 1.5 eV of the Fermi level it is lowest (0.088) at +0.80 eV."]}, "run_times": {"this_property": ["Our DFT code, r²SCAN+rVV10 single point with density of states (6 atoms, 9×9×9 k-mesh, 16×16×16 k-mesh for the density of states): 18 s on 16 vCPUs (AMD EPYC)."]}}